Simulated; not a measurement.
{"subject": "Diffusion of Zn along the coincidence interface of Al(111) with Ti-terminated TiN(111)", "series": ["Solutes and the host's own atoms diffusing along the coincidence interface of Al(111) with Ti-terminated TiN(111), in which the moving element changes", "Diffusion of Zn along interfaces of Al (fcc), in which the liner or cap changes"], "method": "Plane-wave PAW r²SCAN, at a cutoff of 510 eV, with no spin–orbit coupling, zero-point energy, tunnelling or entropy. The periodic cell has 161 sites and one defect, 10.2 Å from its images. Its size is fixed, as are the atoms at its second interface, 13.9 Å away through the Al and 9.6 Å on the other side. The perfect crystal's cell has 108 sites, and meshes that are about as dense. A learned potential proposed the defect's forms and the hops between them, some of several atoms at once, from 4.5 Å into the Al, where heights are negative, to 1.0 Å beyond the interface. The guest wasn't tried on the sites of the TiN or inside that, where it may lie lower. An optimiser of ours then relaxed on r²SCAN's forces the forms that might be lowest, and the forms and saddles of the lowest routes, aiming at 0.03 eV/Å, on 4 k-points and with a Gaussian smearing of 0.25 eV. Those runs had no spin. Hops in which atoms pass from site to site in a ring round the cell were left out. Each relaxed hop was traced from end to end, in steps that move no atom by more than about 1 Å, so a short one may have no points but its ends and its top. No frequencies were calculated. Each energy is a single point on 28 k-points, with a search for lower electronic states, extrapolated from a smearing of 0.15 eV. There the program solves a few k-points and interpolates to the rest, and the search's trials take a coarser mesh. The other methods are such single points on r²SCAN's deciding structures, on 28 k-points, scaled to their own volume of Al: PBEsol (480 eV, lengths × 1.0048) and RPBE (480 eV, lengths × 1.0177). Lengths, charges and moments are r²SCAN's. A route is a chain of hops that carries Zn on without end, at least partly along the named direction, and its migration barrier is its highest point over that defect's lowest form. A guest and its vacancy or extra atom travel together, within about half the cell's width, so routes on which they part are left out. Each activation energy counts from the lowest state in its own cell, so where the interface binds the mover it can have a higher one than the crystal and still carry more. An activation energy adds the cost of forming that defect from the lowest state of Zn in the same cell, with the host's atoms taken from or given to the perfect crystal.", "known_errors": "In random cases without a gap, a second search, twice as hard and on another potential, changed the easiest direction's value by 0.03 eV on average (2% of the mean value), and by over 0.1 eV in 4 of 32, and the other direction's by 0.02 eV on average (1% of the mean value), and by over 0.1 eV in 3 of 32. In tests, mostly of metals' grain boundaries, a new search in a cell of about twice the area changed the easiest direction's value by 0.15 eV on average (8% of the mean value), and by over 0.1 eV in 7 of 12, and the other direction's by 0.13 eV on average (6% of the mean value), and by over 0.1 eV in 3 of 11. One ordered boundary or interface at 0 K isn't a real one, which is more disordered and has many routes.", "lab_check": "This sort missed its lab check, of activation energies along wires' interfaces. Differences between liners or caps were off by 0.39 eV, or 128% of their measured size. Real liners and caps are often amorphous, and ours are crystals.", "clean_interface": {"method": "r²SCAN", "surface_cells_of_wire_and_partner": [13, 12], "angle_between_their_shortest_lattice_vectors_deg": 16.1, "wire_strain_percent": 0, "partner_principal_strains_percent": [-1.7, -1.7], "wire_thickness_A": 13.9, "partner_thickness_A": 9.6, "wire_atoms_in_a_full_layer": 13, "wire_atoms_added_at_the_interface": -1, "wires_outer_layers": [{"atoms": 12, "spacing_from_the_partners_first_layer_A": 2.22}], "pairs_across_the_interface": {"Al-N": {"shortest_A": 3.73}, "Al-Ti": {"shortest_A": 2.75, "within_3.37_A": {"pairs_per_nm2": 40.1, "mean_A": 2.79}}}, "work_of_parting_one_layer_within_the_wire_J_m2": 1.79, "found_by": "learned potentials' searches over translations and the number of the wire's atoms, with the lowest forms relaxed in r²SCAN. The orientation and termination were chosen, and the interface was kept sharp."}, "in_the_perfect_crystal": [{"defect": "Zn on a site", "searched": {"PET-MAD": {"starts": 5, "forms": 1}, "r²SCAN": {"forms": 1}}, "forms": [{"form": "A", "Zn": {"neighbours_A": {"Al": [2.81, 2.81, 2.81, 2.82, 2.82, 2.82, 2.82, 2.82, 2.82, 2.82, 2.82, 2.82]}, "next_atom_beyond_those_A": 3.99, "Voronoi_volume_A3": 15.8, "from_the_nearest_Al_site_A": 0.01}, "over_the_lowest_form_eV": {"r²SCAN": 0.0}}], "lowest_form_over_the_lowest_state_of_Zn_here_eV": {"r²SCAN": 0.0, "PBEsol": 0.0, "RPBE": 0.0}}, {"defect": "Zn in place of Al, with one Al vacancy", "searched": {"PET-MAD": {"starts": 20, "forms": 6, "paths": 18}, "r²SCAN": {"forms": 6, "paths": 2, "further_tops_looked_at": 4}}, "forms": [{"form": "A", "Zn": {"neighbours_A": {"Al": [2.75, 2.76, 2.76, 2.76, 2.81, 2.82, 2.84, 2.84, 2.84, 2.84, 2.86]}, "next_atom_beyond_those_A": 3.93, "Voronoi_volume_A3": 16.8, "from_the_nearest_Al_site_A": 0.06}, "emptiest_Al_site_before_it_was_emptied": {"neighbours_A": {"Al": [2.82, 2.82, 2.82, 2.82, 2.82, 2.82, 2.82, 2.82, 2.82, 2.82, 2.82, 2.82]}, "next_atom_beyond_those_A": 3.99, "Voronoi_volume_A3": 15.9}, "nearest_atom_to_that_site_now_A": 2.77, "Zn_to_that_A": 2.77, "over_the_lowest_form_eV": {"r²SCAN": 0.0}}, {"form": "B", "Zn": {"neighbours_A": {"Al": [2.82, 2.82, 2.82, 2.82, 2.82, 2.82, 2.82, 2.82, 2.82, 2.82, 2.83, 2.83]}, "next_atom_beyond_those_A": 3.99, "Voronoi_volume_A3": 15.9, "from_the_nearest_Al_site_A": 0.01}, "emptiest_Al_site_before_it_was_emptied": {"neighbours_A": {"Al": [2.82, 2.82, 2.82, 2.82, 2.82, 2.82, 2.82, 2.82, 2.82, 2.82, 2.82, 2.82]}, "next_atom_beyond_those_A": 3.99, "Voronoi_volume_A3": 15.9}, "nearest_atom_to_that_site_now_A": 2.78, "Zn_to_that_A": 7.47, "over_the_lowest_form_eV": {"r²SCAN": 0.05}}], "lowest_form_over_the_lowest_state_of_Zn_here_eV": {"r²SCAN": 0.69, "PBEsol": 0.73, "RPBE": 0.6}, "main_hops": [{"hop": 1, "between_forms": ["A", "A"], "atoms_that_move_A": [["Zn", 2.71]], "Zn_at_the_top": {"neighbours_A": {"Al": [2.53, 2.53, 2.53, 2.53]}, "next_atom_beyond_those_A": 3.07, "Voronoi_volume_A3": 19.5}, "top_over_its_two_ends_eV": {"r²SCAN": [0.46, 0.46]}, "top_over_the_lowest_form_eV": {"r²SCAN": 0.46}}, {"hop": 2, "between_forms": ["A", "A"], "atoms_that_move_A": [["Al", 2.71]], "Al_at_the_top": {"neighbours_A": {"Zn": [2.53], "Al": [2.58, 2.59, 2.62, 3.01, 3.01, 3.12, 3.12]}, "next_atom_beyond_those_A": 3.63, "Voronoi_volume_A3": 19.9}, "top_over_its_two_ends_eV": {"r²SCAN": [0.71, 0.71]}, "top_over_the_lowest_form_eV": {"r²SCAN": 0.71}}], "lowest_route_in_any_direction": {"hops_in_a_repeat": 4, "repeat_A": 2.83, "highest_hop": 2, "migration_barrier_eV": {"r²SCAN": 0.71, "PBEsol": 0.56, "RPBE": 0.57}}}, {"defect": "Zn as an interstitial, or on a site beside an interstitial Al atom", "not_calculated": "The learned potential put this defect's forms, and any routes that it found, over 1 eV above another's."}], "at_the_interface": [{"defect": "Zn on a site", "searched": {"PET-MAD": {"starts": 25, "forms": 9}, "r²SCAN": {"forms": 6}}, "forms": [{"form": "A", "Zn": {"height_A": -3.69, "neighbours_A": {"Al": [2.59, 2.7, 2.71, 2.73, 2.79, 2.79, 2.8, 2.8, 2.83, 2.84]}, "next_atom_beyond_those_A": 3.61, "Voronoi_volume_A3": 16.1, "from_the_nearest_Al_site_A": 0.13}, "over_the_lowest_form_eV": {"r²SCAN": 0.0}}, {"form": "B", "Zn": {"height_A": -3.6, "neighbours_A": {"Al": [2.63, 2.76, 2.77, 2.78, 2.78, 2.79, 2.79, 2.81, 2.85, 2.85]}, "next_atom_beyond_those_A": 3.22, "Voronoi_volume_A3": 16.3, "from_the_nearest_Al_site_A": 0.11}, "over_the_lowest_form_eV": {"r²SCAN": 0.07}}, {"form": "C", "Zn": {"height_A": -3.53, "neighbours_A": {"Al": [2.7, 2.72, 2.74, 2.8, 2.81, 2.83, 2.85, 2.86, 2.86, 2.87, 2.89]}, "next_atom_beyond_those_A": 3.53, "Voronoi_volume_A3": 16.3, "from_the_nearest_Al_site_A": 0.02}, "over_the_lowest_form_eV": {"r²SCAN": 0.09}}], "lowest_form_over_the_lowest_state_of_Zn_here_eV": {"r²SCAN": 0.0, "PBEsol": 0.0, "RPBE": 0.0}}, {"defect": "Zn in place of Al, with one Al vacancy", "searched": {"PET-MAD": {"starts": 216, "forms": 186, "paths": 148}, "r²SCAN": {"forms": 21, "paths": 13, "further_tops_looked_at": 21}}, "forms": [{"form": "A", "Zn": {"height_A": -3.68, "neighbours_A": {"Al": [2.58, 2.67, 2.69, 2.73, 2.73, 2.75, 2.78, 2.81, 2.82]}, "next_atom_beyond_those_A": 3.57, "Voronoi_volume_A3": 16.9, "from_the_nearest_Al_site_A": 0.07}, "emptiest_Al_site_before_it_was_emptied": {"height_A": -3.52, "neighbours_A": {"Al": [2.73, 2.76, 2.77, 2.81, 2.81, 2.85, 2.85, 2.85, 2.86, 2.87, 2.88]}, "next_atom_beyond_those_A": 3.5, "Voronoi_volume_A3": 16.5}, "nearest_atom_to_that_site_now_A": 2.59, "Zn_to_that_A": 2.86, "over_the_lowest_form_eV": {"r²SCAN": 0.0}}, {"form": "B", "Zn": {"height_A": -3.7, "neighbours_A": {"Al": [2.58, 2.67, 2.68, 2.7, 2.7, 2.73, 2.8, 2.81, 2.83]}, "next_atom_beyond_those_A": 3.62, "Voronoi_volume_A3": 16.8, "from_the_nearest_Al_site_A": 0.15}, "emptiest_Al_site_before_it_was_emptied": {"height_A": -3.55, "neighbours_A": {"Al": [2.66, 2.77, 2.79, 2.79, 2.81, 2.82, 2.83, 2.84, 2.85, 2.87, 3.12, 3.34]}, "next_atom_beyond_those_A": 3.77, "Voronoi_volume_A3": 16.5}, "nearest_atom_to_that_site_now_A": 2.49, "Zn_to_that_A": 2.72, "over_the_lowest_form_eV": {"r²SCAN": 0.02}}, {"form": "C", "Zn": {"height_A": -3.69, "neighbours_A": {"Al": [2.58, 2.68, 2.69, 2.73, 2.73, 2.77, 2.8, 2.8, 2.87]}, "next_atom_beyond_those_A": 3.62, "Voronoi_volume_A3": 17.3, "from_the_nearest_Al_site_A": 0.13}, "emptiest_Al_site_before_it_was_emptied": {"height_A": -3.47, "neighbours_A": {"Al": [2.72, 2.76, 2.81, 2.83, 2.84, 2.85, 2.86, 2.87, 2.87, 2.88, 2.97, 3.08]}, "next_atom_beyond_those_A": 3.96, "Voronoi_volume_A3": 16.5}, "nearest_atom_to_that_site_now_A": 2.55, "Zn_to_that_A": 2.91, "over_the_lowest_form_eV": {"r²SCAN": 0.04}}, {"form": "D", "Zn": {"height_A": -3.69, "neighbours_A": {"Al": [2.58, 2.69, 2.7, 2.72, 2.76, 2.77, 2.78, 2.79, 2.82, 2.97]}, "next_atom_beyond_those_A": 3.66, "Voronoi_volume_A3": 16.0, "from_the_nearest_Al_site_A": 0.16}, "emptiest_Al_site_before_it_was_emptied": {"height_A": -3.55, "neighbours_A": {"Al": [2.66, 2.77, 2.79, 2.79, 2.81, 2.82, 2.83, 2.84, 2.85, 2.87, 3.12, 3.34]}, "next_atom_beyond_those_A": 3.77, "Voronoi_volume_A3": 16.5}, "nearest_atom_to_that_site_now_A": 2.52, "Zn_to_that_A": 4.85, "over_the_lowest_form_eV": {"r²SCAN": 0.06}}, {"form": "E", "Zn": {"height_A": -3.52, "neighbours_A": {"Al": [2.66, 2.74, 2.75, 2.79, 2.8, 2.8, 2.81, 2.91, 2.92, 2.99]}, "next_atom_beyond_those_A": 3.49, "Voronoi_volume_A3": 17.8, "from_the_nearest_Al_site_A": 0.08}, "emptiest_Al_site_before_it_was_emptied": {"height_A": -3.55, "neighbours_A": {"Al": [2.66, 2.77, 2.79, 2.79, 2.81, 2.82, 2.83, 2.84, 2.85, 2.87, 3.12, 3.34]}, "next_atom_beyond_those_A": 3.77, "Voronoi_volume_A3": 16.5}, "nearest_atom_to_that_site_now_A": 2.56, "Zn_to_that_A": 2.74, "over_the_lowest_form_eV": {"r²SCAN": 0.12}}, {"form": "F", "Zn": {"height_A": -3.53, "neighbours_A": {"Al": [2.65, 2.66, 2.73, 2.79, 2.79, 2.81, 2.82, 2.89, 2.89, 2.9]}, "next_atom_beyond_those_A": 3.54, "Voronoi_volume_A3": 17.0, "from_the_nearest_Al_site_A": 0.04}, "emptiest_Al_site_before_it_was_emptied": {"height_A": -3.49, "neighbours_A": {"Al": [2.79, 2.79, 2.79, 2.85, 2.85, 2.85, 2.86, 2.86, 2.86, 2.89, 2.89, 2.89]}, "next_atom_beyond_those_A": 4.0, "Voronoi_volume_A3": 16.3}, "nearest_atom_to_that_site_now_A": 2.68, "Zn_to_that_A": 2.82, "over_the_lowest_form_eV": {"r²SCAN": 0.15}}, {"form": "G", "Zn": {"height_A": -3.57, "neighbours_A": {"Al": [2.61, 2.69, 2.71, 2.73, 2.76, 2.82, 2.83, 2.86, 2.89, 3.17, 3.27]}, "next_atom_beyond_those_A": 3.82, "Voronoi_volume_A3": 17.0, "from_the_nearest_Al_site_A": 0.08}, "emptiest_Al_site_before_it_was_emptied": {"height_A": -3.63, "neighbours_A": {"Al": [2.62, 2.75, 2.75, 2.8, 2.81, 2.81, 2.82, 2.82, 2.84, 2.85]}, "next_atom_beyond_those_A": 3.47, "Voronoi_volume_A3": 16.5}, "nearest_atom_to_that_site_now_A": 2.53, "Zn_to_that_A": 2.81, "over_the_lowest_form_eV": {"r²SCAN": 0.17}}], "lowest_form_over_the_lowest_state_of_Zn_here_eV": {"r²SCAN": 0.52, "PBEsol": 0.61, "RPBE": 0.49}, "main_hops": [{"hop": 1, "between_forms": ["B", "G"], "atoms_that_move_A": [["Zn", 2.69]], "Zn_at_the_top": {"height_A": -3.49, "neighbours_A": {"Al": [2.52, 2.55, 2.57, 2.58]}, "next_atom_beyond_those_A": 2.93, "Voronoi_volume_A3": 19.5}, "top_over_its_two_ends_eV": {"r²SCAN": [0.41, 0.25]}, "top_over_the_lowest_form_eV": {"r²SCAN": 0.43}}, {"hop": 2, "between_forms": ["one that isn't listed", "F"], "atoms_that_move_A": [["Al", 2.67]], "Al_at_the_top": {"height_A": -3.43, "neighbours_A": {"Zn": [2.56], "Al": [2.69, 2.73, 2.75, 2.76, 2.96, 3.08, 3.18, 3.2]}, "next_atom_beyond_those_A": 3.61, "Voronoi_volume_A3": 20.0}, "top_over_the_lowest_form_eV": {"r²SCAN": 0.5}}, {"hop": 3, "between_forms": ["one that isn't listed", "one that isn't listed"], "atoms_that_move_A": [["Al", 2.47]], "Al_at_the_top": {"height_A": -3.42, "neighbours_A": {"Zn": [2.58], "Al": [2.63, 2.64, 2.65, 2.84, 3.09, 3.1]}, "next_atom_beyond_those_A": 3.38, "Voronoi_volume_A3": 20.3}, "top_over_the_lowest_form_eV": {"r²SCAN": 0.52}}, {"hop": 4, "between_forms": ["one that isn't listed", "one that isn't listed"], "atoms_that_move_A": [["Al", 2.63]], "Al_at_the_top": {"height_A": -3.48, "neighbours_A": {"Al": [2.57, 2.6, 2.64], "Zn": [2.59]}, "next_atom_beyond_those_A": 2.95, "Voronoi_volume_A3": 20.1}, "top_over_the_lowest_form_eV": {"r²SCAN": 0.53}}, {"hop": 5, "between_forms": ["E", "F"], "atoms_that_move_A": [["Al", 2.68]], "Al_at_the_top": {"height_A": -3.4, "neighbours_A": {"Zn": [2.62], "Al": [2.62, 2.67, 2.72, 2.74, 3.01, 3.14, 3.15]}, "next_atom_beyond_those_A": 3.44, "Voronoi_volume_A3": 20.0}, "top_over_its_two_ends_eV": {"r²SCAN": [0.42, 0.39]}, "top_over_the_lowest_form_eV": {"r²SCAN": 0.54}}], "lowest_route_along_[-101]": {"hops_in_a_repeat": 14, "repeat_A": {"[-101]": 7.06, "[1-21]": 7.34}, "highest_hop": 5, "migration_barrier_eV": {"r²SCAN": 0.54, "PBEsol": 0.46, "RPBE": 0.45}}, "lowest_route_along_[1-21]": {"hops_in_a_repeat": 14, "repeat_A": {"[-101]": 7.06, "[1-21]": 7.34}, "highest_hop": 5, "migration_barrier_eV": {"r²SCAN": 0.54, "PBEsol": 0.46, "RPBE": 0.45}}}, {"defect": "Zn as an interstitial, or on a site beside an interstitial Al atom", "searched": {"PET-MAD": {"starts": 206, "forms": 79, "paths": 565}, "r²SCAN": {"forms": 7, "paths": 4, "further_tops_looked_at": 22}}, "forms": [{"form": "A", "Zn": {"height_A": -2.04, "neighbours_A": {"Al": [2.36, 2.39, 2.39, 2.4, 2.45, 2.5]}, "next_atom_beyond_those_A": 3.01, "Voronoi_volume_A3": 14.2, "from_the_nearest_Al_site_A": 1.8}, "over_the_lowest_form_eV": {"r²SCAN": 0.0}}, {"form": "B", "Zn": {"height_A": -2.06, "neighbours_A": {"Al": [2.35, 2.38, 2.39, 2.41, 2.44, 2.64]}, "next_atom_beyond_those_A": 3.03, "Voronoi_volume_A3": 13.9, "from_the_nearest_Al_site_A": 1.81}, "over_the_lowest_form_eV": {"r²SCAN": 0.17}}, {"form": "C", "Zn": {"height_A": -1.87, "neighbours_A": {"Al": [2.35, 2.38, 2.4, 2.43, 2.52, 2.52, 3.04], "Ti": [2.85]}, "next_atom_beyond_those_A": 3.46, "Voronoi_volume_A3": 13.7, "from_the_nearest_Al_site_A": 1.74}, "over_the_lowest_form_eV": {"r²SCAN": 0.2}}], "lowest_form_over_the_lowest_state_of_Zn_here_eV": {"r²SCAN": 1.22, "PBEsol": 1.04, "RPBE": 1.09}, "main_hops": [{"hop": 1, "between_forms": ["C", "B"], "atoms_that_move_A": [["Zn", 2.99], ["Al", 0.82]], "Zn_at_the_top": {"height_A": -1.39, "neighbours_A": {"Al": [2.3, 2.41, 2.51, 2.56, 2.73, 2.86], "Ti": [2.65]}, "next_atom_beyond_those_A": 3.21, "Voronoi_volume_A3": 15.0}, "top_over_its_two_ends_eV": {"r²SCAN": [0.46, 0.49]}, "top_over_the_lowest_form_eV": {"r²SCAN": 0.66}}], "lowest_route_along_[-101]": {"hops_in_a_repeat": 4, "repeat_A": {"[-101]": 9.89, "[1-21]": 2.45}, "highest_hop": 1, "migration_barrier_eV": {"r²SCAN": 0.66, "PBEsol": 0.62, "RPBE": 0.56}}, "lowest_route_along_[1-21]": {"hops_in_a_repeat": 4, "repeat_A": {"[-101]": 9.89, "[1-21]": 2.45}, "highest_hop": 1, "migration_barrier_eV": {"r²SCAN": 0.66, "PBEsol": 0.62, "RPBE": 0.56}}}], "result": {"in the perfect crystal": {"carried_in_r²SCAN_by": "Zn in place of Al, with one Al vacancy", "activation_energy_eV": {"r²SCAN": 1.41, "PBEsol": 1.29, "RPBE": 1.17}}, "along [-101]": {"carried_in_r²SCAN_by": "Zn in place of Al, with one Al vacancy", "activation_energy_eV": {"r²SCAN": 1.06, "PBEsol": 1.06, "RPBE": 0.93}}, "along [1-21]": {"carried_in_r²SCAN_by": "Zn in place of Al, with one Al vacancy", "activation_energy_eV": {"r²SCAN": 1.06, "PBEsol": 1.06, "RPBE": 0.93}}, "segregation_energy_eV_negative_if_bound": {"r²SCAN": -0.14, "PBEsol": -0.12, "RPBE": -0.1}, "easiest_top_over_the_lowest_state_in_the_perfect_crystal_eV": {"r²SCAN": 0.92, "PBEsol": 0.95, "RPBE": 0.83}, "easiest_direction_less_the_perfect_crystal_eV": {"r²SCAN": -0.34, "PBEsol": -0.23, "RPBE": -0.24}, "agreement": "The methods agree on the sign. In r²SCAN, PBEsol and RPBE the activation energy is lower along the interface. They span 0.11 eV, or 32% of the largest.", "with_the_segregation_energy_counted": {"about": "That difference plus the segregation energy is the change in the activation energy of the flux of Zn, while it's dilute and in equilibrium with the perfect crystal. A strongly bound one soon fills its sites, and then gains less.", "easiest_direction_less_the_perfect_crystal_eV": {"r²SCAN": -0.48, "PBEsol": -0.34, "RPBE": -0.34}, "agreement": "The methods agree on the sign. In r²SCAN, PBEsol and RPBE that flux has a lower activation energy along the interface. They span 0.14 eV, or 29% of the largest."}, "log10_rates": {"about": "The common logarithm of (kT/h) exp(−E/kT), per second, with that activation energy as E. The prefactor is assumed, and entropies and correlation are left out, so it may be off by a few powers of ten.", "at_100_C": {"easiest direction": {"r²SCAN": -1.4, "PBEsol": -1.4, "RPBE": 0.3, "spread": 1.7}, "perfect crystal": {"r²SCAN": -6.2, "PBEsol": -4.5, "RPBE": -2.9, "spread": 3.3}}, "at_400_C": {"easiest direction": {"r²SCAN": 5.2, "PBEsol": 5.2, "RPBE": 6.2, "spread": 1.0}, "perfect crystal": {"r²SCAN": 2.6, "PBEsol": 3.5, "RPBE": 4.4, "spread": 1.8}}}}, "structures": {"of": "Zn in place of Al, with one Al vacancy, at the interface, relaxed in r²SCAN", "cell_A": [[9.8873, 2.4465, 0.0], [-7.0623, 7.3394, 0.0], [0.0, 0.0, 23.5013]], "interface_at_z_A": 11.75, "symbols": "N N N N N N N N N N N N Ti Ti Ti Ti Ti Ti Ti Ti Ti Ti Ti Ti Al Al Al Al Al Al Al Al Al Al Al Al Al Ti Ti Ti Ti Ti Ti Ti Ti Ti Ti Ti Ti N N N N N N N N N N N N Ti Ti Ti Ti Ti Ti Ti Ti Ti Ti Ti Ti N N N N N N N N N N N N Ti Ti Ti Ti Ti Ti Ti Ti Ti Ti Ti Ti Al Al Al Al Al Al Al Al Al Al Al Al Al Al Al Al Al Al Al Al Al Al Al Al Al Al Al Al Al Al Al Al Al Al Al Al Al Al Al Al Al Al Al Al Al Al Al Al Al Al Al Al Al Al Al Al Al Al Al Al Al Al Zn", "lowest_form_A": [[-0.23, 4.52, 18.96], [-3.74, 8.15, 19.0], [2.59, 3.69, 19.0], [1.87, 6.55, 19.01], [-0.93, 7.37, 18.99], [5.45, 2.89, 19.0], [4.73, 5.71, 18.99], [8.29, 2.08, 19.01], [-2.31, 2.47, 18.96], [-3.04, 5.29, 18.96], [-5.85, 6.09, 19.01], [0.51, 1.65, 18.99], [-0.65, 2.91, 20.14], [-4.19, 6.48, 20.17], [2.17, 2.04, 20.16], [1.37, 4.91, 20.17], [-1.44, 5.74, 20.14], [4.96, 1.28, 20.16], [4.23, 4.07, 20.16], [0.68, 7.84, 20.14], [7.12, 3.33, 20.17], [-3.5, 3.64, 20.14], [3.51, 6.87, 20.14], [-6.95, 7.36, 20.14], [5.38, 4.9, 22.44], [3.92, 7.62, 22.59], [9.14, 2.45, 22.59], [-1.91, 2.46, 22.46], [-3.24, 4.95, 22.46], [-4.95, 7.61, 22.44], [0.88, 2.62, 22.44], [-0.42, 4.86, 22.46], [-1.95, 7.2, 22.44], [3.79, 2.46, 22.42], [2.73, 5.01, 22.44], [1.13, 7.11, 22.59], [6.52, 2.1, 22.44], [-4.21, 6.55, 12.86], [-0.68, 2.88, 12.85], [-1.39, 5.74, 12.86], [4.97, 1.26, 12.85], [2.15, 2.05, 12.86], [1.43, 4.91, 12.83], [0.73, 7.77, 12.86], [4.25, 4.1, 12.85], [3.54, 6.95, 12.85], [0.03, 0.02, 12.87], [7.08, 3.29, 12.86], [-3.51, 3.69, 12.86], [-2.56, 6.96, 14.02], [0.97, 3.28, 14.02], [0.26, 6.14, 14.01], [6.62, 1.66, 14.02], [3.79, 2.47, 14.03], [3.07, 5.32, 14.02], [2.38, 8.18, 14.02], [5.9, 4.51, 14.02], [-4.69, 4.91, 14.02], [1.68, 0.42, 14.03], [-1.15, 1.25, 14.02], [-1.86, 4.1, 14.01], [-3.04, 5.32, 15.24], [0.5, 1.65, 15.24], [-0.21, 4.51, 15.23], [-0.92, 7.36, 15.24], [3.32, 0.84, 15.24], [2.61, 3.69, 15.23], [1.9, 6.55, 15.23], [5.44, 2.88, 15.24], [4.73, 5.73, 15.24], [-5.86, 6.13, 15.24], [8.27, 2.06, 15.24], [-2.33, 2.47, 15.23], [-1.39, 5.73, 16.5], [2.15, 2.06, 16.51], [1.43, 4.91, 16.5], [0.73, 7.77, 16.51], [4.97, 1.25, 16.51], [4.26, 4.1, 16.51], [3.55, 6.94, 16.51], [7.09, 3.28, 16.5], [-3.51, 3.68, 16.5], [-4.21, 6.54, 16.5], [0.03, 0.02, 16.51], [-0.68, 2.87, 16.5], [-1.86, 4.09, 17.76], [-5.38, 7.75, 17.78], [0.97, 3.28, 17.77], [0.26, 6.14, 17.78], [-2.56, 6.95, 17.77], [3.79, 2.46, 17.78], [3.07, 5.32, 17.77], [6.62, 1.66, 17.77], [5.9, 4.5, 17.77], [-4.69, 4.9, 17.78], [2.38, 8.17, 17.78], [-1.15, 1.24, 17.78], [6.59, 4.07, 1.29], [5.2, 6.56, 1.31], [-6.13, 6.6, 1.36], [-0.48, 1.65, 1.3], [-1.87, 4.11, 1.29], [-3.3, 6.58, 1.28], [2.36, 1.68, 1.3], [0.99, 4.1, 1.27], [-0.44, 6.53, 1.3], [5.17, 1.64, 1.3], [3.8, 4.09, 1.3], [2.42, 6.54, 1.36], [0.92, 8.95, 1.36], [-4.69, 5.76, 3.61], [0.96, 0.88, 3.63], [-0.46, 3.29, 3.59], [-1.87, 5.75, 3.59], [-3.28, 8.2, 3.62], [2.37, 3.29, 3.63], [0.95, 5.72, 3.62], [-0.49, 8.19, 3.63], [5.17, 3.3, 3.62], [3.77, 5.72, 3.65], [2.36, 8.19, 3.64], [7.99, 3.3, 3.61], [6.6, 5.74, 3.59], [-3.29, 4.93, 5.91], [-4.7, 7.4, 5.94], [0.93, 2.51, 5.98], [-0.47, 4.92, 5.92], [-1.89, 7.37, 5.96], [3.76, 2.5, 6.01], [2.32, 4.92, 5.98], [0.93, 7.36, 5.9], [6.58, 2.49, 5.94], [5.19, 4.93, 5.94], [3.78, 7.37, 5.9], [9.41, 2.5, 5.89], [-1.88, 2.51, 5.93], [-1.87, 4.13, 8.26], [-3.33, 6.62, 8.25], [2.27, 1.84, 8.34], [-0.32, 6.39, 8.26], [5.2, 1.59, 8.3], [3.76, 4.2, 8.29], [0.93, 8.94, 8.14], [6.55, 4.1, 8.24], [5.21, 6.64, 8.22], [-6.14, 6.59, 8.13], [-0.55, 1.65, 8.22], [-0.27, 4.57, 10.57], [-3.68, 8.12, 10.63], [2.56, 3.66, 10.62], [1.84, 6.55, 10.59], [-0.9, 7.42, 10.64], [5.47, 2.95, 10.63], [4.7, 5.71, 10.66], [-5.82, 6.07, 10.67], [8.31, 2.12, 10.67], [-2.28, 2.51, 10.61], [-3.03, 5.29, 10.63], [0.54, 1.6, 10.65], [2.4, 6.57, 8.07]], "top_of_the_easiest_route_A": [[-0.23, 4.52, 18.96], [-3.74, 8.15, 19.0], [2.59, 3.69, 19.0], [1.87, 6.55, 19.01], [-0.93, 7.37, 18.99], [5.45, 2.89, 19.0], [4.73, 5.71, 18.99], [8.29, 2.08, 19.01], [-2.31, 2.47, 18.96], [-3.04, 5.29, 18.96], [-5.85, 6.09, 19.01], [0.51, 1.65, 18.99], [-0.65, 2.91, 20.14], [-4.19, 6.48, 20.17], [2.17, 2.04, 20.16], [1.37, 4.91, 20.17], [-1.44, 5.74, 20.14], [4.96, 1.28, 20.16], [4.23, 4.07, 20.16], [0.68, 7.84, 20.14], [7.12, 3.33, 20.17], [-3.5, 3.64, 20.14], [3.51, 6.87, 20.14], [-6.95, 7.36, 20.14], [5.38, 4.9, 22.44], [3.92, 7.62, 22.59], [9.14, 2.45, 22.59], [-1.91, 2.46, 22.46], [-3.24, 4.95, 22.46], [-4.95, 7.61, 22.44], [0.88, 2.62, 22.44], [-0.42, 4.86, 22.46], [-1.95, 7.2, 22.44], [3.79, 2.46, 22.42], [2.73, 5.01, 22.44], [1.13, 7.11, 22.59], [6.52, 2.1, 22.44], [-4.21, 6.56, 12.86], [-0.69, 2.89, 12.85], [-1.39, 5.75, 12.85], [4.97, 1.27, 12.85], [2.14, 2.07, 12.85], [1.43, 4.93, 12.85], [0.73, 7.8, 12.86], [4.25, 4.12, 12.84], [3.55, 6.96, 12.86], [0.03, 0.04, 12.86], [7.08, 3.31, 12.84], [-3.52, 3.7, 12.85], [-2.57, 6.97, 14.02], [0.96, 3.29, 14.02], [0.25, 6.15, 14.02], [6.61, 1.67, 14.02], [3.79, 2.48, 14.02], [3.07, 5.33, 14.02], [2.38, 8.19, 14.02], [5.9, 4.52, 14.01], [-4.69, 4.92, 14.02], [1.67, 0.44, 14.02], [-1.16, 1.26, 14.02], [-1.87, 4.11, 14.01], [-3.04, 5.33, 15.23], [0.5, 1.66, 15.24], [-0.22, 4.52, 15.23], [-0.92, 7.37, 15.24], [3.32, 0.84, 15.24], [2.61, 3.7, 15.24], [1.9, 6.56, 15.24], [5.44, 2.89, 15.23], [4.73, 5.74, 15.23], [-5.86, 6.14, 15.24], [8.26, 2.07, 15.24], [-2.33, 2.48, 15.23], [-1.39, 5.74, 16.5], [2.14, 2.06, 16.51], [1.43, 4.92, 16.5], [0.73, 7.78, 16.51], [4.97, 1.25, 16.51], [4.25, 4.1, 16.51], [3.55, 6.95, 16.51], [7.09, 3.29, 16.5], [-3.51, 3.69, 16.49], [-4.21, 6.54, 16.5], [0.03, 0.02, 16.51], [-0.68, 2.88, 16.49], [-1.86, 4.1, 17.76], [-5.38, 7.76, 17.78], [0.97, 3.28, 17.77], [0.26, 6.14, 17.78], [-2.57, 6.96, 17.77], [3.79, 2.47, 17.78], [3.07, 5.32, 17.77], [6.62, 1.66, 17.77], [5.9, 4.5, 17.77], [-4.69, 4.91, 17.78], [2.38, 8.17, 17.78], [-1.15, 1.24, 17.78], [6.59, 4.02, 1.28], [5.21, 6.52, 1.3], [-6.12, 6.55, 1.36], [-0.48, 1.6, 1.31], [-1.87, 4.05, 1.3], [-3.29, 6.53, 1.27], [2.37, 1.63, 1.3], [0.99, 4.05, 1.29], [-0.43, 6.48, 1.3], [5.18, 1.59, 1.3], [3.81, 4.04, 1.3], [2.43, 6.48, 1.36], [0.93, 8.91, 1.36], [-4.68, 5.68, 3.59], [0.96, 0.78, 3.63], [-0.46, 3.21, 3.61], [-1.86, 5.67, 3.58], [-3.27, 8.12, 3.62], [2.38, 3.2, 3.63], [0.96, 5.63, 3.62], [-0.46, 8.1, 3.63], [5.2, 3.22, 3.65], [3.8, 5.63, 3.64], [2.37, 8.1, 3.64], [8.0, 3.22, 3.63], [6.6, 5.65, 3.61], [-3.3, 4.84, 5.88], [-4.68, 7.29, 5.93], [0.95, 2.4, 5.95], [-0.48, 4.8, 5.93], [-1.87, 7.24, 5.96], [3.8, 2.38, 5.98], [2.41, 4.8, 5.94], [0.95, 7.22, 5.9], [6.6, 2.33, 5.94], [5.25, 4.85, 6.06], [3.81, 7.27, 5.91], [9.4, 2.39, 5.91], [-1.88, 2.4, 5.99], [-3.04, 3.87, 8.35], [2.33, 1.59, 8.27], [1.0, 3.98, 8.24], [-0.47, 6.26, 8.24], [5.14, 1.38, 8.33], [3.9, 3.99, 8.32], [2.6, 6.39, 8.17], [0.94, 8.66, 8.19], [6.65, 3.7, 8.3], [-6.13, 6.46, 8.11], [-0.52, 1.53, 8.21], [-0.24, 4.55, 10.6], [-3.7, 8.13, 10.63], [2.52, 3.7, 10.63], [1.85, 6.59, 10.66], [-0.85, 7.44, 10.64], [5.4, 2.93, 10.64], [4.66, 5.75, 10.53], [-5.85, 6.12, 10.68], [8.31, 2.17, 10.65], [-2.29, 2.51, 10.61], [-3.02, 5.35, 10.63], [0.54, 1.66, 10.64], [-3.37, 6.46, 8.22]]}, "run_times": ["search for forms and paths on the learned potential PET-MAD, 21 runs (107 to 162 atoms): 2 to 1,056 s each on 8 vCPUs (AMD EPYC, Intel Xeon).", "search for forms and paths on the learned potential PET-MAD, 2 runs (160 to 162 atoms): 1,186 to 7,992 s each on 16 vCPUs (AMD EPYC).", "force constants on the learned potential PET-MAD, from which DFT's optimiser starts, 20 runs (160 to 162 atoms): 47 to 334 s each on 8 vCPUs (AMD EPYC, Intel Xeon).", "r²SCAN relaxations of forms, paths and saddles in the DFT code, 26 runs (160 to 162 atoms): 8 to 124 s each on one H100.", "r²SCAN single point, with a search for lower electronic states, in the DFT code, 24 runs (107 to 162 atoms): 15 to 44 s each on one H100.", "PBEsol stresses of the perfect crystal, for its lattice, in the DFT code (1 atoms): 4 s on 16 vCPUs (AMD EPYC).", "PBEsol single point, with a search for lower electronic states, in the DFT code, 11 runs (107 to 162 atoms): 12 to 32 s each on one H100.", "RPBE stresses of the perfect crystal, for its lattice, in the DFT code (1 atoms): 4 s on 16 vCPUs (AMD EPYC).", "RPBE single point, with a search for lower electronic states, in the DFT code, 11 runs (107 to 162 atoms): 13 to 28 s each on one H100.", "r²SCAN single point, with a search for lower electronic states, in the DFT code (161 atoms): 33 s on one H200.", "PBEsol single point, with a search for lower electronic states, in the DFT code (161 atoms): 21 s on one H200.", "RPBE single point, with a search for lower electronic states, in the DFT code (161 atoms): 19 s on one H200.", "r²SCAN relaxations of forms, paths and saddles in the DFT code, 6 runs (107 to 108 atoms): 113 to 377 s each on 8 vCPUs (AMD EPYC 9755).", "r²SCAN single point, with a search for lower electronic states, in the DFT code (108 atoms): 138 s on 8 vCPUs (AMD EPYC).", "PBEsol single point, with a search for lower electronic states, in the DFT code (108 atoms): 62 s on 8 vCPUs (AMD EPYC).", "RPBE single point, with a search for lower electronic states, in the DFT code (108 atoms): 65 s on 8 vCPUs (AMD EPYC)."]}